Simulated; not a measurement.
{"formula": "PuIrSn", "space_group": "P-62m", "property": "plasma frequency and Fermi velocity", "method": {"name": "r²SCAN", "program": "The DFT code and BoltzTraP2 26.3.1", "known_error": "In our tests on 28 metals, its plasma frequencies missed the measured ones by 13% in the median and were mostly too high, most of all in the magnets Fe and FeSn, at 1.7 and 2.6 times the measured."}, "notes": ["BoltzTraP2 interpolated the bands from 655 irreducible k-points. The sums over the Fermi surface are at 300 K, without spin–orbit coupling, averaged over magnetic domains. The plasma frequency is Drude's, unscreened. All electrons are taken to have one mean free path λ, which isn't calculated. Correlations that make electrons heavier are left out.", "In reality an actinide's 5f bands are much changed by spin–orbit coupling and by correlation, which are left out, so these figures are only a rough guide wherever those bands reach the Fermi level.", "These are the figures of the magnetic order that is given, and can change much with that order.", "The remaining notes are on the crystal's structure and ground state.", "A partly filled 5f shell has several states in r²SCAN, and a calculation can end in one that is up to 0.1 eV per atom above the lowest, with another gap and another ranking of the magnetic orders. In our tests, r²SCAN's volumes for metals with moments on plutonium ran from 6% too small to 10% too large.", "The ground state's moments on plutonium are the spins alone, without the orbital moments that spin–orbit coupling brings. The real moments on plutonium, and their order, may be quite different, and in many such metals they vanish.", "DFT can miss strong correlation in the 5f bands of plutonium, so the real states at the Fermi level may be quite different.", "r²SCAN can give a metal moments that are too large, or that the real one lacks, and can choose the wrong order."], "caution": "The crystal's structure or ground state is in some doubt; see the notes after the results.", "structure": {"cell": {"a": 7.402, "c": 4.068}, "sites": [["Pu", "3f", 0.4131, 0, 0], ["Ir", "1a", 0, 0, 0], ["Ir", "2d", "1/3", "2/3", 0.5], ["Sn", "3g", 0.7468, 0, 0.5]], "relaxed_in": "r²SCAN", "starting_structure": "a calculated one from the Open Quantum Materials Database"}, "values": {"plasma_frequency_eV": 1.11, "rms_fermi_velocity_1e5_m_per_s": 1.21, "resistivity_times_mean_free_path_1e-16_ohm_m2": 64.6, "lowest_plasma_frequency_eV": 0.7, "highest_plasma_frequency_eV": 1.65, "resistivity_times_mean_free_path_along_best_axis_1e-16_ohm_m2": 36.6, "resistivity_times_mean_free_path_along_worst_axis_1e-16_ohm_m2": 105}, "ground_state": {"method": "r²SCAN", "program": "dft", "energy_above_hull_meV_per_atom": 0, "magnetic_order": "antiferromagnetic"}, "notes_on_the_results": {"notes": ["The plasma frequency is 0.70 eV in the ab plane and 1.65 along c, with a root mean square of 1.11. On their own k-mesh, these sums have 0.69 states per eV and atom at the Fermi level.", "The resistivity times λ is 105 × 10⁻¹⁶ Ω m² in the ab plane and 36.6 along c, with a harmonic mean of 64.6.", "The remaining notes are on the crystal's structure and ground state.", "In its magnetic order, a distortion shifts atoms by up to 0.02 Å, which is averaged out in the structure that is given."]}, "run_times": {"this_property": ["r²SCAN single point with band energies, 8 runs (18 atoms, 240 k-points, spin-polarised): from 4.2 min (bands at 40 k-points) to 20 min (bands at 320 k-points) on 16 vCPUs (Intel Xeon), summing to 90 min.", "BoltzTraP2, band interpolation and Boltzmann transport, 4 runs (18 atoms, 24 bands): from 4 s (40 irreducible k-points) to 8 s (655 irreducible k-points) on 4 vCPUs (AMD EPYC), summing to 23 s.", "Together these used 24 vCPU-hours."]}}